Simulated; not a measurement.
{"formula": "Nb4ZnInC2", "space_group": "P-6m2", "property": "electric field gradients and quadrupole couplings", "method": {"name": "r²SCAN", "program": "dft", "known_error": "In our tests on 74 crystals, 83 quadrupole couplings of various elements lay typically 10% from the measured ones, and within 25% four times in five, though small ones can be far off."}, "notes": ["The gradients are for atoms at rest. Vzz is the tensor's principal value of largest size. A coupling is the size of eQVzz/h, for the isotope's tabulated quadrupole moment Q (Stone, IAEA, INDC(NDS)-0833, 2021). A site's number counts its element's sites in the structure's order.", "Spin–orbit coupling is left out, which can move the gradients at and beside In. In our tests it moved some heavy elements' by next to nothing, and Bi's in Bi₂Se₃ by over half.", "At Nb1, Nb2, Zn and C, a coarser mesh of k-points may change the gradient by up to a quarter, or by 0.04 × 10²¹ V/m² where it is small."], "structure": {"cell": {"a": 3.165, "c": 14.011}, "sites": [["Nb", "2g", 0, 0, 0.3265], ["Nb", "2h", "1/3", "2/3", 0.1563], ["Zn", "1a", 0, 0, 0], ["In", "1d", "1/3", "2/3", 0.5], ["C", "2i", "2/3", "1/3", 0.2401]], "relaxed_in": "r²SCAN", "starting_structure": "a calculated one from the Open Quantum Materials Database"}, "values": {"sites": {"Nb1": {"Vzz_1e21_V_per_m2": 4.03, "asymmetry": 0.0, "isotope": "93Nb", "quadrupole_coupling_size_MHz": 31.2, "highest_NQR_line_MHz": 5.2}, "Nb2": {"Vzz_1e21_V_per_m2": 3.55, "asymmetry": 0.0, "isotope": "93Nb", "quadrupole_coupling_size_MHz": 27.5, "highest_NQR_line_MHz": 4.58}, "Zn": {"Vzz_1e21_V_per_m2": -8.21, "asymmetry": 0.0, "isotope": "67Zn", "quadrupole_coupling_size_MHz": 24.2, "highest_NQR_line_MHz": 7.27}, "In": {"Vzz_1e21_V_per_m2": -21.3, "asymmetry": 0.0, "Vzz_axis": "along c", "isotope": "115In", "quadrupole_coupling_size_MHz": 398, "highest_NQR_line_MHz": 66.4}, "C": {"Vzz_1e21_V_per_m2": 0.1, "asymmetry": 0.0}}}, "ground_state": {"method": "r²SCAN", "program": "dft", "energy_above_hull_meV_per_atom": 40, "magnetic_order": "none"}, "notes_on_the_results": {"notes": ["By Löwdin's projections, In's p orbital along the axis of Vzz holds 0.98 electrons, and the two across it 0.64 each on average. These counts move charge from anions to cations, so they compare only between sites with like neighbours, and to about 0.03 electron. In our tests such counts followed large changes of a gradient, but not always those of about 10%."]}, "run_times": {"this_property": ["r²SCAN single point with electric field gradients (8 atoms, 4,056 k-points): 21 s on 16 vCPUs (AMD EPYC).", "r²SCAN single point with electric field gradients (8 atoms, 2,000 k-points): 30 s on 4 vCPUs (AMD EPYC).", "r²SCAN single point (8 atoms, 1,024 k-points): 28 s on 4 vCPUs (AMD EPYC).", "Together these used 9.5 vCPU-minutes."]}}